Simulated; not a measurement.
{"material": "P-42₁c Pd₄Se(001) on P6₃/mmc AuSn(0001)", "family": "joints between two conductors", "design": {"substrate": "AuSn", "film": "Pd4Se", "fit": 1}, "method": "One abrupt interface between two stoichiometric slabs in vacuum, at 0 K, with the film strained to the substrate. Indices are on the axes of each space group's standard setting. Each crystal was relaxed beforehand in r²SCAN+rVV10 in VASP. The learned potential PET-MAD ranked its faces and endings, and with D3 chose the arrangement, and but for magnetic metals and some other magnets set the film's thinning and inner displacements and each slab's far face, which DFT holds as they are. r²SCAN+rVV10 in our DFT code (PAW, 480 eV, dipole correction) relaxed up to 6 Å on each side of the interface, and the same atoms of each slab alone, for up to three pairs of endings. The values are those of the pair with the highest work of separation less the cost of its two cuts, which is the potential's. That pair's bare substrate is then looked up in a table, made once beforehand, of the slabs that this library's calculations relaxed for the same cut of that face. The lowest in the same cell and on the same k-mesh is taken, unless one on another mesh, or in a smaller cell that tiles this one, is clearly lower. Any with more paired anions is passed over. The table's slab is run as it stands, in this cell and on this k-mesh, and here it's 0.41 J/m² lower than the search's own. So the work of separation, the substrate's bare levels and the contact potential are that slab's. The bare film is the search's own, and may not be its lowest.", "check_against_measurements": {"summary": "The works were compared with published values for 30 pairs. The 6 pairs of solid elements, whose values rest on estimated surface energies, were 0.27 J/m² off (root mean square), but the 24 of a metal on a carbide, nitride or boride, mostly measured as liquid drops and then raised by 28% (the median by which the solid metals' calculated surface energies exceed their liquids' measured surface tensions), were 1.3 J/m² too high on average, and their differences hardly beat predicting none (1.15 against 1.26 J/m²). The work functions of 41 faces, nearly all of elements, were 0.31 eV off, and 0.11 eV too low on average. Works between other compounds, and the distance, are unchecked. About a fifth of the library was added after this comparison: most of its magnets, ordered alloys and semimetals, every crystal of over 24 atoms, and those with Pr, Nd or a noble gas.", "properties": {"work of separation": {"bar": "missed, with an error in a change of 1.18 J/m², against a bar of 0.45 and 1.44 for predicting no change", "least_change_taken_as_resolved": "1.45 J/m²"}, "contact potential": {"bar": "missed, with an error in a change of 0.41 eV, against a bar of 0.30 and 0.82 for predicting no change", "least_change_taken_as_resolved": "0.45 eV"}}}, "warnings": ["Nothing tests how far the two crystals would react in time, or whether this interface could be grown. Other faces, endings or oxygen contents can give very different values."], "caution": "Some of these results are doubtful; see the notes after them.", "substrate": {"formula": "AuSn", "space_group": "P6_3/mmc", "lattice_lengths_A": [4.334, 4.334, 5.586], "face": "(0001)", "cells_in_the_ending": 1, "outer_planes_before_relaxing": "Au, Sn at 1.4 Å, Au at 2.8 Å", "on_the_relaxed_bare_face": "each element's outermost atom lies at a depth of 0.0 Å for Au and 0.1 Å for Sn", "bare_work_function_eV": null}, "film": {"formula": "Pd4Se", "space_group": "P-42_1c", "lattice_lengths_A": [5.255, 5.255, 5.677], "face": "(001)", "cells_in_the_ending": 1, "outer_planes_before_relaxing": "Pd₂, Pd₂ at 1.1 Å, Se at 2.0 Å, Pd₂ at 2.8 Å", "on_the_relaxed_bare_face": "each element's outermost atom lies at a depth of 0.0 Å for Pd and 1.7 Å for Se", "note": "The lattice lengths are the unstrained crystal's, and the bare levels the strained film's.", "bare_work_function_eV": 4.77}, "fit": "3 cells of Pd₄Se(001) on 5 of AuSn(0001), with [1-10] along [1-100], in 81.3 Å² and 125 atoms; the film is strained by +1.0% and −2.8% in the plane and +1.6% along its normal", "values": {"work_of_separation_J_per_m2": 2.64, "shortest_distance_across_A": 2.63, "contact_potential_eV": null}, "standard_errors": {"work_of_separation_J_per_m2": 0.2, "shortest_distance_across_A": 0.03, "contact_potential_eV": null}, "definitions": {"work_of_separation_J_per_m2": "The energy to part the interface into two relaxed slabs, with the film still strained.", "shortest_distance_across_A": "The shortest distance between an atom of the substrate and one of the film.", "contact_potential_eV": "The film's work function less the substrate's, on the bare faces that join.", "standard_errors": "Rough allowances for tied endings or joined cells, a field in a slab, charge in r²SCAN's bands or a semimetal's gap on the k-mesh. They aren't statistical, and leave out the method's own error."}, "search": ["the learned potential PET-MAD, with D3's dispersion, relaxed 48 placings of 6 pairs of endings, and has a work of separation of 3.12 J/m² for this one, against its own bare slabs", "AuSn ends, before relaxing and in one cell of its face, in Au, Sn at 1.4 Å, Au at 2.8 Å", "Pd₄Se ends, before relaxing and in one cell of its face, in Pd₂, Pd₂ at 1.1 Å, Se at 2.0 Å, Pd₂ at 2.8 Å"], "other_endings": ["with AuSn ending in Sn, Au at 1.4 Å, Sn at 2.8 Å, the search's own cells rank 0.02 J/m² behind in the same DFT, and that pair was taken no further", "with Pd₄Se ending in Pd₂, Se at 0.9 Å, Pd₂ at 1.8 Å, Pd₂ at 2.8 Å, the search's own cells rank 0.53 J/m² behind in the same DFT, and that pair was taken no further", "another pair of endings ties with the first, in this ranking or in the potential's alone, so its values could have come first"], "bonding": "shortest distance across 2.63 Å (Pd–Au, the film's atom first); contacts within 1.17 times their covalent radii and 0.7 Å of both atoms' shortest: Pd–Au 25.8 per nm² at 2.63–3.08 Å, Pd–Sn 9.8 per nm² at 2.65–3.11 Å", "structure": {"cell_A": [[0.0, 7.507, 0.0], [-10.836, -3.754, 0.0], [0.0, 0.0, 40.32]], "symbols": "Sn Au Sn Au Sn Au Sn Au Sn Au Sn Au Sn Au Sn Au Sn Au Sn Au Sn Au Sn Au Sn Au Sn Au Sn Au Sn Au Sn Au Sn Au Sn Au Sn Au Sn Au Sn Au Sn Au Sn Au Sn Au Se Pd Pd Pd Pd Se Pd Pd Pd Pd Se Pd Pd Pd Pd Se Pd Pd Pd Pd Se Pd Pd Pd Pd Se Pd Pd Pd Pd Se Pd Pd Pd Pd Se Pd Pd Pd Pd Se Pd Pd Pd Pd Se Pd Pd Pd Pd Se Pd Pd Pd Pd Se Pd Pd Pd Pd Se Pd Pd Pd Pd Se Pd Pd Pd Pd Se Pd Pd Pd Pd", "substrate_atoms": 50, "positions_from_the_learned_potential_A": [[-6.51, 1.25, 6.58], [-8.67, 0.0, 7.76], [-8.67, 2.5, 9.21], [-8.67, -0.0, 10.64], [-6.5, 1.25, 12.05], [-8.67, 0.0, 13.44], [-8.67, 2.47, 14.89], [-8.75, 0.05, 16.4], [-6.93, 0.49, 18.5], [-10.18, -0.77, 19.04], [-2.17, 1.25, 6.58], [-4.34, 0.0, 7.76], [-4.34, 2.5, 9.21], [-4.34, -0.0, 10.64], [-2.17, 1.25, 12.05], [-4.33, 0.0, 13.44], [-4.32, 2.43, 14.86], [-4.4, -0.13, 16.22], [-2.21, 1.29, 17.65], [-4.2, -0.11, 18.94], [-4.34, 5.0, 6.58], [-6.51, 3.75, 7.76], [-6.5, -1.25, 9.21], [-6.5, 3.75, 10.64], [-4.33, 5.0, 12.05], [-6.5, 3.75, 13.44], [-6.56, -1.23, 14.8], [-6.42, 3.65, 16.17], [-4.47, 4.87, 17.72], [-6.67, 3.2, 18.88], [-8.68, -2.5, 6.58], [-0.01, 0.0, 7.76], [-0.0, 2.5, 9.21], [-0.0, -0.0, 10.64], [-8.67, -2.5, 12.05], [0.0, 0.0, 13.44], [-10.83, -1.19, 14.81], [-0.08, 0.13, 16.2], [-8.41, -2.5, 17.49], [-10.36, 3.84, 18.9], [-0.01, 5.0, 6.58], [-2.17, 3.75, 7.76], [-2.17, 6.26, 9.21], [-2.17, 3.75, 10.64], [0.0, 5.0, 12.05], [-2.17, 3.75, 13.44], [-2.17, 6.27, 14.77], [-2.22, 3.82, 16.2], [-0.09, 5.19, 17.62], [-2.26, 3.81, 18.95], [-4.7, 3.61, 33.74], [-6.82, 3.06, 32.72], [-2.59, 4.15, 32.72], [-4.23, 2.06, 31.86], [-5.18, 5.15, 31.86], [-4.7, -0.15, 30.85], [-3.31, 4.11, 29.96], [-6.1, 3.1, 29.96], [-5.2, -1.64, 28.9], [-4.21, 1.34, 28.9], [-4.71, 3.6, 28.01], [-6.89, 3.08, 27.11], [-2.52, 4.12, 27.11], [-4.21, 2.11, 26.02], [-5.19, 5.09, 26.02], [-4.71, -0.14, 25.13], [-3.29, 4.12, 24.29], [-6.15, 3.07, 24.29], [-5.16, -1.62, 23.12], [-4.36, 1.28, 23.06], [-4.73, 3.59, 22.31], [-6.94, 3.1, 21.5], [-2.49, 4.08, 21.58], [-4.27, 2.25, 20.28], [-5.08, 5.11, 20.32], [-1.09, -0.14, 33.74], [-3.2, -0.69, 32.72], [-9.82, -3.36, 32.72], [-0.61, 5.82, 31.86], [-1.57, 1.39, 31.86], [-1.09, 3.61, 30.85], [-10.53, -3.4, 29.96], [-2.49, -0.66, 29.96], [-1.58, 2.11, 28.9], [-0.6, 5.1, 28.9], [-1.09, -0.15, 28.01], [-3.28, -0.68, 27.11], [-9.74, 4.12, 27.11], [-0.6, 5.86, 26.02], [-1.58, 1.34, 26.02], [-1.08, 3.58, 25.13], [-10.5, -3.37, 24.22], [-2.54, -0.65, 24.22], [-1.71, 2.0, 23.23], [-0.6, 5.16, 23.24], [-1.03, -0.16, 22.18], [-3.24, -0.63, 21.38], [-9.62, 4.1, 21.41], [-0.6, 5.58, 20.38], [-1.59, 1.45, 20.3], [-8.32, -0.14, 33.74], [-10.43, -0.69, 32.72], [-6.2, 0.39, 32.72], [-7.84, -1.69, 31.86], [-8.8, 1.39, 31.86], [-8.32, 3.61, 30.85], [-6.92, 0.36, 29.96], [-9.72, -0.66, 29.96], [-8.81, 2.11, 28.9], [-7.82, -2.41, 28.9], [-8.32, -0.15, 28.01], [-10.5, -0.68, 27.11], [-6.13, 0.37, 27.11], [-7.82, -1.64, 26.02], [-8.81, 1.34, 26.02], [-8.34, 3.61, 25.12], [-6.9, 0.33, 24.18], [-9.72, -0.65, 24.27], [-8.82, 2.06, 23.18], [-7.8, -2.34, 23.17], [-8.27, -0.14, 22.13], [-10.58, -0.69, 21.63], [-6.07, 0.24, 21.08], [-7.75, -1.81, 20.01], [-8.74, 1.5, 20.22]], "relaxed_positions_A": [[-6.51, 1.25, 6.58], [-8.67, 0.0, 7.76], [-8.67, 2.5, 9.21], [-8.67, -0.0, 10.64], [-6.5, 1.25, 12.05], [-8.67, 0.0, 13.44], [-8.65, 2.47, 14.89], [-8.63, 0.04, 16.38], [-6.86, 0.51, 18.52], [-10.18, -0.92, 19.06], [-2.17, 1.25, 6.58], [-4.34, 0.0, 7.76], [-4.34, 2.5, 9.21], [-4.34, -0.0, 10.64], [-2.17, 1.25, 12.05], [-4.33, 0.0, 13.44], [-4.28, 2.41, 14.87], [-4.33, -0.13, 16.25], [-2.17, 1.24, 17.67], [-4.2, -0.12, 18.98], [-4.34, 5.0, 6.58], [-6.51, 3.75, 7.76], [-6.5, -1.25, 9.21], [-6.5, 3.75, 10.64], [-4.33, 5.0, 12.05], [-6.5, 3.75, 13.44], [-6.53, -1.24, 14.84], [-6.34, 3.7, 16.19], [-4.37, 4.83, 17.81], [-6.68, 3.22, 18.87], [-8.68, -2.5, 6.58], [-0.01, 0.0, 7.76], [-0.0, 2.5, 9.21], [-0.0, -0.0, 10.64], [-8.67, -2.5, 12.05], [0.0, 0.0, 13.44], [-10.81, -1.21, 14.81], [-0.05, 0.08, 16.2], [-8.37, -2.5, 17.53], [-10.37, 3.79, 18.89], [-0.01, 5.0, 6.58], [-2.17, 3.75, 7.76], [-2.17, 6.26, 9.21], [-2.17, 3.75, 10.64], [0.0, 5.0, 12.05], [-2.17, 3.75, 13.44], [-2.16, 6.24, 14.79], [-2.12, 3.8, 16.23], [0.08, 5.12, 17.71], [-2.12, 3.75, 18.97], [-4.74, 3.62, 33.77], [-6.85, 3.07, 32.74], [-2.63, 4.15, 32.74], [-4.26, 2.07, 31.88], [-5.22, 5.15, 31.88], [-4.74, -0.14, 30.87], [-3.34, 4.12, 29.99], [-6.14, 3.1, 29.99], [-5.23, -1.64, 28.92], [-4.25, 1.35, 28.92], [-4.74, 3.61, 28.03], [-6.93, 3.08, 27.13], [-2.55, 4.13, 27.14], [-4.25, 2.12, 26.04], [-5.23, 5.1, 26.04], [-4.76, -0.14, 25.14], [-3.33, 4.13, 24.31], [-6.17, 3.07, 24.3], [-5.22, -1.62, 23.14], [-4.35, 1.28, 23.09], [-4.79, 3.57, 22.32], [-6.99, 3.04, 21.49], [-2.56, 4.11, 21.58], [-4.3, 2.31, 20.2], [-5.1, 5.11, 20.34], [-1.13, -0.14, 33.77], [-3.24, -0.69, 32.74], [-9.85, -3.35, 32.74], [-0.65, 5.82, 31.88], [-1.61, 1.4, 31.88], [-1.13, 3.61, 30.87], [-10.57, -3.39, 29.99], [-2.53, -0.65, 29.99], [-1.62, 2.11, 28.92], [-0.64, 5.1, 28.92], [-1.13, -0.14, 28.03], [-3.32, -0.67, 27.13], [-9.78, 4.13, 27.14], [-0.64, 5.87, 26.04], [-1.62, 1.35, 26.04], [-1.11, 3.59, 25.15], [-10.55, -3.36, 24.24], [-2.56, -0.63, 24.26], [-1.73, 2.05, 23.23], [-0.64, 5.16, 23.27], [-1.05, -0.13, 22.22], [-3.26, -0.65, 21.42], [-9.64, 4.13, 21.41], [-0.67, 5.64, 20.42], [-1.63, 1.39, 20.32], [-8.35, -0.14, 33.77], [-10.46, -0.69, 32.74], [-6.24, 0.4, 32.74], [-7.87, -1.68, 31.88], [-8.83, 1.4, 31.88], [-8.35, 3.61, 30.87], [-6.96, 0.36, 29.99], [-9.75, -0.65, 29.99], [-8.84, 2.11, 28.92], [-7.86, -2.4, 28.92], [-8.35, -0.14, 28.03], [-10.54, -0.67, 27.13], [-6.17, 0.37, 27.14], [-7.86, -1.64, 26.04], [-8.84, 1.35, 26.04], [-8.37, 3.61, 25.14], [-6.95, 0.35, 24.2], [-9.74, -0.65, 24.28], [-8.88, 2.08, 23.2], [-7.82, -2.37, 23.18], [-8.31, -0.15, 22.14], [-10.66, -0.6, 21.63], [-6.07, 0.28, 21.12], [-7.73, -1.76, 20.06], [-8.8, 1.46, 20.13]], "largest_force_eV_per_A": 0.037}, "notes_on_the_results": {"warnings": ["The joined cell has rearranged, moving an atom of Au in AuSn by 1.8 Å, and another search could end elsewhere.", "Alone, the slab of AuSn has rearranged, moving an atom of Au by 2.9 Å. Its bare levels are that slab's, and the work is measured against it.", "The method joins the film to the table's slab again only where under 0.5 J/m² of work is left, so this joined cell is the search's own, and may not be the lowest. A lower one would have a higher work, and could have another line-up and dipole.", "The comparison with measurements had each search's own bare slabs and joined cell, so it doesn't test a work that is found this way."], "why_null": "Values of bare_work_function_eV and contact_potential_eV that aren't known to be sound are left out."}, "run_times": ["structure search with the learned potential PET-MAD and D3 (125 atoms): 235 s on 16 vCPUs (Intel Xeon).", "r²SCAN+rVV10 relaxation of a slab in our DFT code, 7 runs (50 to 125 atoms): 37 to 448 s each on 16 vCPUs (AMD EPYC, Intel Xeon).", "r²SCAN+rVV10 single point of a slab in our DFT code, 3 runs (125 atoms): 283 to 904 s each on 60 vCPUs (AMD EPYC, Intel Xeon).", "r²SCAN+rVV10 single point of a slab in our DFT code, 4 runs (50 to 75 atoms): 114 to 214 s each on 16 vCPUs (AMD EPYC).", "r²SCAN+rVV10 single point of the table's slab in our DFT code (50 atoms): 140 s on 16 vCPUs (AMD EPYC)."]}